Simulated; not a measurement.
{"formula": "SrPt2ZnIn", "space_group": "I-4m2", "property": "plasma frequency and Fermi velocity", "method": {"name": "r²SCAN", "program": "The DFT code and BoltzTraP2 26.3.1", "known_error": "In our tests on 28 metals, its plasma frequencies missed the measured ones by 13% in the median and were mostly too high, most of all in the magnets Fe and FeSn, at 1.7 and 2.6 times the measured."}, "notes": ["BoltzTraP2 interpolated the bands from 180 irreducible k-points. The sums over the Fermi surface are at 300 K, without spin–orbit coupling. The plasma frequency is Drude's, unscreened. All electrons are taken to have one mean free path λ, which isn't calculated. Correlations that make electrons heavier are left out."], "values": {"plasma_frequency_eV": 5.59, "rms_fermi_velocity_1e5_m_per_s": 8.17, "resistivity_times_mean_free_path_1e-16_ohm_m2": 13.5, "lowest_plasma_frequency_eV": 5.5, "highest_plasma_frequency_eV": 5.78, "resistivity_times_mean_free_path_along_best_axis_1e-16_ohm_m2": 13.3, "resistivity_times_mean_free_path_along_worst_axis_1e-16_ohm_m2": 13.9}, "structure": {"cell": {"a": 4.282, "c": 11.684}, "sites": [["Sr", "2a", 0, 0, 0], ["Pt", "4e", 0, 0, 0.3871], ["Zn", "2c", 0, 0.5, 0.25], ["In", "2d", 0, 0.5, 0.75]], "relaxed_in": "r²SCAN", "starting_structure": "a calculated one from the Alexandria database"}, "ground_state": {"method": "r²SCAN", "program": "dft", "energy_above_hull_meV_per_atom": 54, "magnetic_order": "none"}, "notes_on_the_results": {"notes": ["The plasma frequency is 5.50 eV in the ab plane and 5.78 along c, with a root mean square of 5.59. On their own k-mesh, these sums have 0.38 states per eV and atom at the Fermi level.", "The resistivity times λ is 13.3 × 10⁻¹⁶ Ω m² in the ab plane and 13.9 along c, with a harmonic mean of 13.5."]}, "run_times": {"this_property": ["r²SCAN single point with band energies, 3 runs (5 atoms, 400 k-points): from 17 s (bands at 87 k-points) to 42 s (bands at 320 k-points) on 4 vCPUs (AMD EPYC), summing to 80 s.", "BoltzTraP2, band interpolation and Boltzmann transport, 2 runs (5 atoms, 5 bands): 10 s (87 irreducible k-points) and 11 s (180 irreducible k-points) on 4 vCPUs (AMD EPYC).", "Together these used 6.7 vCPU-minutes."]}}